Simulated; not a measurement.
{"material": "amorphous Sc₀.₅Tb₀.₅O₁.₀₉N₀.₂₇ on InP", "family": "amorphous insulators on silicon, germanium and other cubic channels", "design": {"channel": "InP", "host": "Tb", "guest": "Sc", "share": 0.5, "nitrogen": 0.2}, "what": "one periodic stack of amorphous Sc₀.₅Tb₀.₅O₁.₀₉N₀.₂₇ and InP(001), with two interfaces", "formula": "In48Sc30Tb30N18O75P40", "method": "A stack is periodic, with two abrupt interfaces on InP(001), and has no native oxide, interlayer, hydrogen or fixed charge. Both of the channel's faces end in In. The insulator has just enough extra anions to take the electrons of the faces' cut bonds. The insulator was melted and quenched between the faces by the learned potential PET-MAD, with every mass set to 25 u, under restraints that keep the channel whole, its back bonds free of anions, the anions apart and the film unpolarised. Then r²SCAN relaxed it for up to about eight steps at one k-point, with the channel's inner planes held, and lined up the two sides by the potentials at their atoms. The insulator's edges are medians over 6 cells of the glass alone, which PET-MAD quenched and r²SCAN relaxed. They are from PBE0 with 1/ε∞ of exact exchange, in one snapshot of PET-MAD's zero-point and 300 K vibrations. The channel's edges are HSE06's at r²SCAN's lattice, with the valence edge raised as spin–orbit coupling raises r²SCAN's. The code is our DFT code, but for the channel's lattice and spin–orbit shift and the glass's ε∞, which are VASP's.", "check_against_measurements": {"summary": "This method failed its check, against internal photoemission from one group on 12 channels and photoemission from seven groups on silicon. Between channels, a change in the insulator's conduction edge over the channel's valence edge was 0.68 eV off (root mean square), where 0.5 was allowed and predicting no change gives 0.70. A change of insulator was 0.69 eV off for electrons, against 0.64, and 0.87 for holes, against 0.92. Without silica, both were about twice as far off as predicting no change. Against internal photoemission, the conduction edges of insulators other than silica lay 0.5 eV too low on silicon, on average, and 0.5 eV too high on germanium. Barriers for holes were 0.7 eV too high on average, and Al₂O₃'s and HfO₂'s on silicon 0.9 to 2.3 eV too high. Nine of the alloy channels weren't compared, SiGe among them. The channel's gap, which the barrier for electrons subtracts, is unchecked, as are the density, the permittivity and the bonds.", "properties": {}}, "known_limit": "Where our DFT code holds a lanthanide's 4f shell in the core, it uses pslibrary's PAW files with an added f projector. That projector was set by agreement with VASP, so a repeat in VASP isn't wholly independent.", "caveats": ["The potential feels no long-range field, and it sets where the ions near the interface end up, and so the interface's dipole. Melting eight pairs again in r²SCAN moved their mean barriers by up to 0.7 eV, and the standard errors leave that out.", "A stack has a gap if r²SCAN gives it over 0.3 eV at its one k-point. The others are averaged in, and the mean is unsound if they are the majority.", "The learned potential treated Tb as Y. DFT has Tb with its 4f shell in the core, so the edges leave out any 4f levels.", "By our own rule, a cell is partly crystallised if its cations' strongest Bragg peak is over half a perfect crystal's. Glassy ones have 0.15 to 0.4 of it, and some lie between.", "The hybrid's gaps of these glasses can miss those of real films by about 2 eV either way. Silica's is 9.9 eV against a measured 8.9 (Afanas'ev and Stesmans, 2000)."], "this_stack": {"electron_barrier_ev": 2.34, "hole_barrier_ev": 0.405, "r2scan_gap_at_one_k_point_ev": 0.939}, "mean_of_all_stacks": {"electron_barrier_ev": 1.985, "hole_barrier_ev": 0.758, "percent_with_a_gap": 90.0}, "partly_crystallised": false, "strongest_bragg_peak_of_the_cations": 0.262, "mean_atom_of_the_channel_faces": {"bonds_to_insulator_anions": 2.062, "bonds_to_insulator_cations": 0.062, "bonds_along_the_face": 0.0, "share_with_under_four_bonds": 0.062}, "largest_force_left_ev_angstrom": 0.096, "quench_ps": 13.8, "structure_from_learned_potential": {"lattice_angstrom": [[11.81, 0.0, 0.0], [0.0, 11.81, 0.0], [0.0, 0.0, 33.085]], "sites_fractional": [["In", 0.0486, 0.0288, 0.4423], ["In", 0.2791, 0.2626, 0.4387], ["In", 0.9969, 0.5094, 0.453], ["In", 0.2489, 0.7016, 0.4661], ["In", 0.5253, 0.0341, 0.4405], ["In", 0.7776, 0.2549, 0.4417], ["In", 0.5009, 0.4903, 0.4434], ["In", 0.7328, 0.7198, 0.4517], ["P", 0.1281, 0.3859, 0.405], ["P", 0.3849, 0.1279, 0.3938], ["P", 0.1467, 0.864, 0.4097], ["P", 0.3725, 0.6263, 0.4055], ["P", 0.6363, 0.3725, 0.4005], ["P", 0.8934, 0.1231, 0.3985], ["P", 0.6343, 0.8752, 0.4073], ["P", 0.8759, 0.6282, 0.4034], ["In", 0.0102, 0.2608, 0.3563], ["In", 0.2488, 0.9949, 0.3571], ["In", 0.006, 0.7566, 0.3602], ["In", 0.2514, 0.5047, 0.3575], ["In", 0.5088, 0.2583, 0.3539], ["In", 0.7545, 0.0007, 0.3569], ["In", 0.5002, 0.7523, 0.3592], ["In", 0.7561, 0.5052, 0.3567], ["P", 0.125, 0.125, 0.3123], ["P", 0.375, 0.375, 0.3123], ["P", 0.125, 0.625, 0.3123], ["P", 0.375, 0.875, 0.3123], ["P", 0.625, 0.125, 0.3123], ["P", 0.875, 0.375, 0.3123], ["P", 0.625, 0.625, 0.3123], ["P", 0.875, 0.875, 0.3123], ["In", 0.0, 0.0, 0.2677], ["In", 0.25, 0.25, 0.2677], ["In", 0.0, 0.5, 0.2677], ["In", 0.25, 0.75, 0.2677], ["In", 0.5, 0.0, 0.2677], ["In", 0.75, 0.25, 0.2677], ["In", 0.5, 0.5, 0.2677], ["In", 0.75, 0.75, 0.2677], ["P", 0.125, 0.375, 0.2231], ["P", 0.375, 0.125, 0.2231], ["P", 0.125, 0.875, 0.2231], ["P", 0.375, 0.625, 0.2231], ["P", 0.625, 0.375, 0.2231], ["P", 0.875, 0.125, 0.2231], ["P", 0.625, 0.875, 0.2231], ["P", 0.875, 0.625, 0.2231], ["In", 0.0, 0.25, 0.1785], ["In", 0.25, 0.0, 0.1785], ["In", 0.0, 0.75, 0.1785], ["In", 0.25, 0.5, 0.1785], ["In", 0.5, 0.25, 0.1785], ["In", 0.75, 0.0, 0.1785], ["In", 0.5, 0.75, 0.1785], ["In", 0.75, 0.5, 0.1785], ["P", 0.125, 0.125, 0.1339], ["P", 0.375, 0.375, 0.1339], ["P", 0.125, 0.625, 0.1339], ["P", 0.375, 0.875, 0.1339], ["P", 0.625, 0.125, 0.1339], ["P", 0.875, 0.375, 0.1339], ["P", 0.625, 0.625, 0.1339], ["P", 0.875, 0.875, 0.1339], ["In", 0.9991, 0.9961, 0.0872], ["In", 0.2486, 0.2546, 0.0901], ["In", 0.0005, 0.5014, 0.0895], ["In", 0.2517, 0.7495, 0.0898], ["In", 0.4994, 0.0004, 0.0894], ["In", 0.7541, 0.244, 0.089], ["In", 0.4972, 0.5058, 0.0878], ["In", 0.7485, 0.7512, 0.0874], ["P", 0.129, 0.3792, 0.0434], ["P", 0.3797, 0.1379, 0.0458], ["P", 0.1371, 0.8777, 0.043], ["P", 0.3659, 0.6289, 0.0405], ["P", 0.6408, 0.3863, 0.0465], ["P", 0.8643, 0.1088, 0.0393], ["P", 0.6137, 0.8717, 0.0418], ["P", 0.883, 0.6298, 0.0412], ["In", 0.0081, 0.2414, 0.004], ["In", 0.2625, 0.0133, 0.0], ["In", 0.0285, 0.7396, 0.9986], ["In", 0.2212, 0.5232, 0.9952], ["In", 0.515, 0.2601, 0.0058], ["In", 0.6997, 0.0171, 0.9933], ["In", 0.4687, 0.7709, 0.9942], ["In", 0.8091, 0.4586, 0.0034], ["O", 0.5395, 0.6711, 0.9486], ["Sc", 0.7649, 0.0173, 0.8775], ["Tb", 0.1311, 0.7787, 0.8048], ["N", 0.7117, 0.455, 0.7091], ["O", 0.5758, 0.2137, 0.7172], ["O", 0.6641, 0.1285, 0.4717], ["Tb", 0.7578, 0.53, 0.8584], ["Sc", 0.4203, 0.2488, 0.7544], ["O", 0.0175, 0.9544, 0.6102], ["O", 0.0259, 0.0398, 0.7105], ["O", 0.0881, 0.1995, 0.6318], ["O", 0.5509, 0.0262, 0.6412], ["O", 0.1063, 0.6761, 0.8656], ["Tb", 0.104, 0.9123, 0.6711], ["Tb", 0.0164, 0.01, 0.9368], ["Sc", 0.9055, 0.2705, 0.8169], ["Sc", 0.8249, 0.713, 0.7002], ["Tb", 0.5789, 0.5553, 0.75], ["Tb", 0.3307, 0.9343, 0.7505], ["O", 0.1388, 0.7354, 0.6559], ["O", 0.427, 0.0749, 0.4893], ["O", 0.3051, 0.4968, 0.9423], ["O", 0.6314, 0.3688, 0.5326], ["O", 0.9296, 0.3691, 0.6932], ["Tb", 0.454, 0.1649, 0.6112], ["Sc", 0.5005, 0.0041, 0.9239], ["O", 0.5282, 0.1778, 0.7995], ["Tb", 0.0395, 0.5131, 0.8244], ["Tb", 0.5907, 0.6882, 0.6419], ["O", 0.2043, 0.1268, 0.8368], ["O", 0.5063, 0.8933, 0.7872], ["O", 0.1259, 0.1528, 0.5522], ["O", 0.8994, 0.2325, 0.5611], ["O", 0.2689, 0.4672, 0.5976], ["Tb", 0.0254, 0.7877, 0.5261], ["O", 0.3718, 0.6242, 0.8762], ["O", 0.8919, 0.6403, 0.8345], ["Sc", 0.6095, 0.8617, 0.7387], ["O", 0.3853, 0.1162, 0.899], ["Tb", 0.8451, 0.2924, 0.9097], ["O", 0.6843, 0.004, 0.7223], ["Tb", 0.5116, 0.2297, 0.5128], ["Tb", 0.8072, 0.8022, 0.8167], ["O", 0.7448, 0.2765, 0.7949], ["Tb", 0.2869, 0.3005, 0.8541], ["Tb", 0.339, 0.4617, 0.6586], ["O", 0.946, 0.0518, 0.4939], ["O", 0.1246, 0.6989, 0.5739], ["Tb", 0.1934, 0.5516, 0.545], ["O", 0.1183, 0.1098, 0.9785], ["O", 0.5243, 0.5006, 0.6444], ["O", 0.981, 0.5195, 0.6154], ["Tb", 0.9055, 0.9945, 0.758], ["O", 0.7748, 0.0061, 0.5633], ["O", 0.2859, 0.8809, 0.8188], ["Tb", 0.6371, 0.4486, 0.5925], ["Tb", 0.9526, 0.7241, 0.899], ["N", 0.7196, 0.0046, 0.8138], ["Tb", 0.4713, 0.5111, 0.9187], ["Sc", 0.5207, 0.6816, 0.5232], ["Tb", 0.2057, 0.2941, 0.589], ["O", 0.9095, 0.3977, 0.8613], ["Sc", 0.4165, 0.9218, 0.6541], ["O", 0.6324, 0.7064, 0.7096], ["O", 0.6943, 0.8244, 0.6081], ["Sc", 0.6018, 0.3329, 0.8301], ["Sc", 0.7493, 0.1838, 0.5898], ["N", 0.3428, 0.6817, 0.5232], ["N", 0.3086, 0.1241, 0.7393], ["O", 0.7945, 0.8121, 0.7505], ["O", 0.8336, 0.797, 0.4997], ["O", 0.1745, 0.4427, 0.8669], ["O", 0.9637, 0.6036, 0.7], ["O", 0.6028, 0.6256, 0.573], ["N", 0.0922, 0.6295, 0.4884], ["O", 0.9665, 0.8394, 0.9525], ["Sc", 0.8513, 0.4858, 0.6599], ["O", 0.46, 0.874, 0.7081], ["Sc", 0.8476, 0.9164, 0.6176], ["O", 0.1801, 0.8951, 0.5273], ["O", 0.3851, 0.9782, 0.5744], ["N", 0.1411, 0.6011, 0.7763], ["O", 0.4573, 0.4201, 0.7238], ["N", 0.9092, 0.1109, 0.8905], ["Sc", 0.0303, 0.0373, 0.8426], ["O", 0.1146, 0.6293, 0.9592], ["O", 0.1744, 0.8295, 0.7364], ["O", 0.4569, 0.3509, 0.8698], ["Sc", 0.5526, 0.0185, 0.8295], ["N", 0.6768, 0.3548, 0.8865], ["O", 0.1219, 0.2678, 0.7118], ["O", 0.6389, 0.4821, 0.8072], ["N", 0.2211, 0.5167, 0.7055], ["O", 0.3594, 0.2237, 0.5565], ["O", 0.3937, 0.9211, 0.968], ["O", 0.3294, 0.2727, 0.6468], ["Tb", 0.273, 0.0591, 0.5263], ["O", 0.4255, 0.6273, 0.779], ["Sc", 0.7532, 0.7224, 0.5589], ["O", 0.6155, 0.8244, 0.5261], ["O", 0.0828, 0.3892, 0.5446], ["Tb", 0.4501, 0.7444, 0.8325], ["Sc", 0.8182, 0.3555, 0.7416], ["Tb", 0.0143, 0.2387, 0.5068], ["Sc", 0.5445, 0.2496, 0.9103], ["Sc", 0.676, 0.1117, 0.676], ["O", 0.4419, 0.7871, 0.617], ["O", 0.1341, 0.9652, 0.8912], ["Sc", 0.2363, 0.1598, 0.6821], ["N", 0.6211, 0.5945, 0.4789], ["O", 0.6082, 0.2646, 0.6321], ["N", 0.8782, 0.3745, 0.4788], ["N", 0.8207, 0.1002, 0.6374], ["O", 0.8211, 0.8533, 0.8818], ["Tb", 0.5782, 0.9432, 0.5761], ["O", 0.5895, 0.1356, 0.5641], ["Sc", 0.2837, 0.0017, 0.8668], ["O", 0.8064, 0.1854, 0.7238], ["N", 0.9728, 0.3828, 0.7764], ["N", 0.9857, 0.1328, 0.7957], ["Tb", 0.9557, 0.1893, 0.6814], ["Sc", 0.585, 0.3648, 0.6854], ["Tb", 0.2869, 0.8086, 0.5745], ["O", 0.7973, 0.3802, 0.6125], ["Sc", 0.6766, 0.139, 0.7652], ["N", 0.2931, 0.3398, 0.7882], ["Tb", 0.6715, 0.76, 0.9124], ["N", 0.9793, 0.8927, 0.8107], ["O", 0.4756, 0.907, 0.874], ["O", 0.6672, 0.9349, 0.9379], ["O", 0.5837, 0.1347, 0.967], ["Sc", 0.2969, 0.5115, 0.7641], ["O", 0.7707, 0.6289, 0.6458], ["O", 0.9093, 0.8214, 0.6653], ["Sc", 0.7356, 0.4674, 0.5012], ["O", 0.4966, 0.3547, 0.9547], ["Sc", 0.1332, 0.6653, 0.7138], ["O", 0.7995, 0.6268, 0.9151], ["Sc", 0.9206, 0.4238, 0.572], ["Sc", 0.0658, 0.4298, 0.7241], ["Tb", 0.7789, 0.9829, 0.5007], ["O", 0.6119, 0.1012, 0.8832], ["Sc", 0.2188, 0.5813, 0.8972], ["O", 0.808, 0.5415, 0.5478], ["Sc", 0.0052, 0.6875, 0.6233], ["Tb", 0.155, 0.2011, 0.7727], ["N", 0.268, 0.0015, 0.6594], ["O", 0.4101, 0.3506, 0.4702], ["Sc", 0.0044, 0.1096, 0.5911], ["N", 0.8947, 0.3424, 0.9708], ["O", 0.1622, 0.1528, 0.4698], ["O", 0.6377, 0.7038, 0.8502], ["O", 0.9055, 0.7699, 0.5791]]}, "structure_after_r2scan": {"lattice_angstrom": [[11.81, 0.0, 0.0], [0.0, 11.81, 0.0], [0.0, 0.0, 33.085]], "sites_fractional": [["In", 0.0409, 0.0202, 0.4424], ["In", 0.272, 0.2567, 0.4394], ["In", 0.9879, 0.5022, 0.4554], ["In", 0.2316, 0.7142, 0.4739], ["In", 0.5213, 0.0318, 0.44], ["In", 0.7697, 0.2503, 0.4428], ["In", 0.4913, 0.4854, 0.4438], ["In", 0.7221, 0.7101, 0.4535], ["P", 0.1237, 0.3842, 0.4059], ["P", 0.3802, 0.1254, 0.3935], ["P", 0.1427, 0.8594, 0.4094], ["P", 0.3635, 0.6288, 0.409], ["P", 0.6303, 0.3696, 0.4009], ["P", 0.8895, 0.1222, 0.3991], ["P", 0.6303, 0.8703, 0.4079], ["P", 0.8701, 0.6235, 0.4047], ["In", 0.0079, 0.2586, 0.3571], ["In", 0.245, 0.9909, 0.3574], ["In", 0.0014, 0.7518, 0.3611], ["In", 0.2505, 0.5047, 0.3593], ["In", 0.5053, 0.2551, 0.3541], ["In", 0.7516, 0.9972, 0.3581], ["In", 0.4946, 0.7468, 0.3608], ["In", 0.7525, 0.5017, 0.3574], ["P", 0.125, 0.125, 0.3123], ["P", 0.375, 0.375, 0.3123], ["P", 0.125, 0.625, 0.3123], ["P", 0.375, 0.875, 0.3123], ["P", 0.625, 0.125, 0.3123], ["P", 0.875, 0.375, 0.3123], ["P", 0.625, 0.625, 0.3123], ["P", 0.875, 0.875, 0.3123], ["In", 0.0, 0.0, 0.2677], ["In", 0.25, 0.25, 0.2677], ["In", 0.0, 0.5, 0.2677], ["In", 0.25, 0.75, 0.2677], ["In", 0.5, 0.0, 0.2677], ["In", 0.75, 0.25, 0.2677], ["In", 0.5, 0.5, 0.2677], ["In", 0.75, 0.75, 0.2677], ["P", 0.125, 0.375, 0.2231], ["P", 0.375, 0.125, 0.2231], ["P", 0.125, 0.875, 0.2231], ["P", 0.375, 0.625, 0.2231], ["P", 0.625, 0.375, 0.2231], ["P", 0.875, 0.125, 0.2231], ["P", 0.625, 0.875, 0.2231], ["P", 0.875, 0.625, 0.2231], ["In", 0.0, 0.25, 0.1785], ["In", 0.25, 0.0, 0.1785], ["In", 0.0, 0.75, 0.1785], ["In", 0.25, 0.5, 0.1785], ["In", 0.5, 0.25, 0.1785], ["In", 0.75, 0.0, 0.1785], ["In", 0.5, 0.75, 0.1785], ["In", 0.75, 0.5, 0.1785], ["P", 0.125, 0.125, 0.1339], ["P", 0.375, 0.375, 0.1339], ["P", 0.125, 0.625, 0.1339], ["P", 0.375, 0.875, 0.1339], ["P", 0.625, 0.125, 0.1339], ["P", 0.875, 0.375, 0.1339], ["P", 0.625, 0.625, 0.1339], ["P", 0.875, 0.875, 0.1339], ["In", 0.9955, 0.999, 0.0866], ["In", 0.2483, 0.2542, 0.0901], ["In", 0.997, 0.5015, 0.0891], ["In", 0.2493, 0.7512, 0.0904], ["In", 0.4982, 0.001, 0.0892], ["In", 0.7497, 0.2514, 0.0862], ["In", 0.5025, 0.5, 0.0862], ["In", 0.7472, 0.7513, 0.0874], ["P", 0.1227, 0.3752, 0.0445], ["P", 0.3802, 0.1389, 0.0459], ["P", 0.1375, 0.8819, 0.0436], ["P", 0.3576, 0.6227, 0.043], ["P", 0.6488, 0.3972, 0.0406], ["P", 0.8588, 0.1088, 0.0381], ["P", 0.6087, 0.8672, 0.0424], ["P", 0.8788, 0.6278, 0.0417], ["In", 0.0005, 0.2449, 0.0023], ["In", 0.2594, 0.0191, 0.9999], ["In", 0.0247, 0.7406, 0.0024], ["In", 0.2112, 0.5204, 0.9971], ["In", 0.5178, 0.2614, 0.006], ["In", 0.6924, 0.0116, 0.9936], ["In", 0.4549, 0.7664, 0.9977], ["In", 0.8172, 0.4899, 0.9851], ["O", 0.5224, 0.6593, 0.954], ["Sc", 0.7526, 0.9923, 0.8809], ["Tb", 0.1234, 0.756, 0.8075], ["N", 0.6994, 0.4353, 0.7104], ["O", 0.5627, 0.194, 0.7191], ["O", 0.6572, 0.1245, 0.4723], ["Tb", 0.7385, 0.5077, 0.8635], ["Sc", 0.4069, 0.2294, 0.7566], ["O", 0.0073, 0.935, 0.6097], ["O", 0.0168, 0.025, 0.7132], ["O", 0.0761, 0.182, 0.6325], ["O", 0.538, 0.0106, 0.643], ["O", 0.0942, 0.6592, 0.8684], ["Tb", 0.0925, 0.8957, 0.6729], ["Tb", 0.0106, 0.9991, 0.9403], ["Sc", 0.8906, 0.2497, 0.8189], ["Sc", 0.8087, 0.6957, 0.7004], ["Tb", 0.5662, 0.537, 0.7518], ["Tb", 0.3218, 0.912, 0.7545], ["O", 0.1264, 0.7183, 0.6581], ["O", 0.42, 0.0659, 0.4886], ["O", 0.2951, 0.4912, 0.9451], ["O", 0.6218, 0.3586, 0.5359], ["O", 0.92, 0.3542, 0.6965], ["Tb", 0.4434, 0.1501, 0.6121], ["Sc", 0.491, 0.9917, 0.9251], ["O", 0.5165, 0.1578, 0.8011], ["Tb", 0.0236, 0.4913, 0.828], ["Tb", 0.573, 0.6734, 0.6442], ["O", 0.1937, 0.1035, 0.8383], ["O", 0.4982, 0.8715, 0.7901], ["O", 0.1155, 0.1344, 0.5527], ["O", 0.8893, 0.2138, 0.5612], ["O", 0.2533, 0.4523, 0.6001], ["Tb", 0.0081, 0.7797, 0.5284], ["O", 0.3521, 0.6073, 0.8773], ["O", 0.8779, 0.6187, 0.843], ["Sc", 0.6011, 0.8422, 0.7416], ["O", 0.3742, 0.1049, 0.9019], ["Tb", 0.8264, 0.2663, 0.9114], ["O", 0.6732, 0.9854, 0.7245], ["Tb", 0.5025, 0.2206, 0.5145], ["Tb", 0.8075, 0.783, 0.8192], ["O", 0.7311, 0.2569, 0.7961], ["Tb", 0.2725, 0.2804, 0.8557], ["Tb", 0.3259, 0.4429, 0.6608], ["O", 0.9389, 0.0306, 0.4943], ["O", 0.1109, 0.6914, 0.5762], ["Tb", 0.1799, 0.5415, 0.5483], ["O", 0.1143, 0.1109, 0.9788], ["O", 0.511, 0.4849, 0.647], ["O", 0.9714, 0.5042, 0.6155], ["Tb", 0.8923, 0.9762, 0.7601], ["O", 0.7657, 0.9868, 0.5647], ["O", 0.2776, 0.8583, 0.8218], ["Tb", 0.635, 0.4402, 0.5967], ["Tb", 0.9469, 0.7031, 0.9052], ["N", 0.711, 0.9801, 0.8171], ["Tb", 0.4613, 0.5039, 0.9187], ["Sc", 0.5082, 0.668, 0.5254], ["Tb", 0.1942, 0.2774, 0.59], ["O", 0.8922, 0.3731, 0.8638], ["Sc", 0.4053, 0.9077, 0.6579], ["O", 0.6229, 0.6882, 0.7109], ["O", 0.6813, 0.8082, 0.6109], ["Sc", 0.5882, 0.3148, 0.8311], ["Sc", 0.7392, 0.1735, 0.5924], ["N", 0.3316, 0.67, 0.5271], ["N", 0.2976, 0.1023, 0.7408], ["O", 0.7835, 0.7898, 0.7525], ["O", 0.8208, 0.7835, 0.5013], ["O", 0.16, 0.423, 0.8695], ["O", 0.9474, 0.5897, 0.698], ["O", 0.5871, 0.6125, 0.5751], ["N", 0.077, 0.6237, 0.4915], ["O", 0.9509, 0.8303, 0.9561], ["Sc", 0.8454, 0.4686, 0.6615], ["O", 0.4499, 0.8521, 0.7108], ["Sc", 0.8351, 0.9005, 0.6185], ["O", 0.177, 0.8732, 0.5209], ["O", 0.3728, 0.9675, 0.5731], ["N", 0.1236, 0.5788, 0.778], ["O", 0.4458, 0.4015, 0.727], ["N", 0.8978, 0.0862, 0.8933], ["Sc", 0.0211, 0.0163, 0.8453], ["O", 0.0975, 0.6223, 0.9613], ["O", 0.1651, 0.809, 0.7387], ["O", 0.4433, 0.3347, 0.8689], ["Sc", 0.544, 0.0005, 0.8314], ["N", 0.6599, 0.3383, 0.888], ["O", 0.1125, 0.2505, 0.7129], ["O", 0.6317, 0.4661, 0.8091], ["N", 0.2102, 0.5004, 0.7081], ["O", 0.349, 0.2111, 0.5567], ["O", 0.385, 0.9155, 0.9702], ["O", 0.3172, 0.2545, 0.6482], ["Tb", 0.2644, 0.0453, 0.5245], ["O", 0.4123, 0.6091, 0.7822], ["Sc", 0.7386, 0.7069, 0.5621], ["O", 0.604, 0.8087, 0.5282], ["O", 0.0724, 0.3738, 0.5449], ["Tb", 0.4367, 0.7264, 0.8363], ["Sc", 0.8056, 0.3367, 0.7434], ["Tb", 0.0043, 0.2246, 0.5075], ["Sc", 0.5242, 0.2349, 0.911], ["Sc", 0.6645, 0.0944, 0.6776], ["O", 0.43, 0.7796, 0.6179], ["O", 0.1269, 0.9468, 0.8948], ["Sc", 0.2249, 0.1409, 0.6835], ["N", 0.6116, 0.5846, 0.4806], ["O", 0.6, 0.2472, 0.6346], ["N", 0.8687, 0.3674, 0.481], ["N", 0.8103, 0.0826, 0.6384], ["O", 0.8082, 0.8245, 0.8857], ["Tb", 0.5655, 0.9286, 0.5781], ["O", 0.5813, 0.1212, 0.5653], ["Sc", 0.276, 0.9824, 0.8692], ["O", 0.793, 0.1679, 0.7248], ["N", 0.9627, 0.3599, 0.7792], ["N", 0.9715, 0.1108, 0.799], ["Tb", 0.9452, 0.1739, 0.6828], ["Sc", 0.5712, 0.3463, 0.6875], ["Tb", 0.2748, 0.8001, 0.5776], ["O", 0.7939, 0.3569, 0.6142], ["Sc", 0.6627, 0.1214, 0.7658], ["N", 0.2784, 0.3192, 0.7896], ["Tb", 0.6663, 0.7381, 0.9221], ["N", 0.9714, 0.8715, 0.8127], ["O", 0.4568, 0.8974, 0.8757], ["O", 0.656, 0.9217, 0.9395], ["O", 0.5793, 0.1296, 0.9677], ["Sc", 0.2832, 0.4933, 0.767], ["O", 0.7502, 0.6015, 0.644], ["O", 0.8947, 0.8043, 0.6662], ["Sc", 0.7229, 0.4567, 0.5036], ["O", 0.4782, 0.3437, 0.9541], ["Sc", 0.1193, 0.6466, 0.7156], ["O", 0.7945, 0.5953, 0.9305], ["Sc", 0.9106, 0.407, 0.5728], ["Sc", 0.0573, 0.4092, 0.7279], ["Tb", 0.7668, 0.9704, 0.5021], ["O", 0.6016, 0.0844, 0.8848], ["Sc", 0.2041, 0.5621, 0.8993], ["O", 0.7936, 0.526, 0.5512], ["Sc", 0.9927, 0.6723, 0.6256], ["Tb", 0.141, 0.1789, 0.774], ["N", 0.2555, 0.9852, 0.6583], ["O", 0.4041, 0.3433, 0.4706], ["Sc", 0.9931, 0.092, 0.5917], ["N", 0.8948, 0.3439, 0.9663], ["O", 0.1545, 0.1445, 0.4696], ["O", 0.6088, 0.6616, 0.8661], ["O", 0.8906, 0.7528, 0.5814]]}, "definitions": "The barrier for holes is the channel's valence edge less the insulator's, and that for electrons is the insulator's conduction edge less the channel's. By our own rule, the glass's valence edge passes over one filled level for every 20 anions, which in oxides usually puts it 0.2 to 0.7 eV under the highest, and with nitrogen can put it further. Its conduction edge passes over up to as many empty levels that are spread over fewer than ten atoms.", "run_times": ["r²SCAN and HSE06 on the channel's crystal in our DFT code (8 atoms): 28 s on 16 vCPUs (AMD EPYC).", "melt, quench and vibrations of the glass with PET-MAD, 6 runs (104 atoms): 1,867 to 4,102 s each on 4 vCPUs (AMD EPYC).", "r²SCAN relaxation of the glass in our DFT code, 6 runs (104 atoms): 170 to 653 s each on 16 vCPUs (AMD EPYC, Intel Xeon).", "levels of the glass in our DFT code, once with HSE06 and twice with dielectric-dependent PBE0, 6 runs (104 atoms): 413 to 1,219 s each on 16 vCPUs (Intel Xeon).", "melt and quench of the insulator on the channel with PET-MAD, 10 runs (241 atoms): 643 to 1,554 s each on 16 vCPUs (AMD EPYC, Intel Xeon).", "r²SCAN relaxation of the stack in our DFT code, 10 runs (241 atoms): 414 to 930 s each on 16 vCPUs (Intel Xeon)."]}